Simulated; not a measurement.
{"formula": "PbSnTe2", "space_group": "R3m", "property": "self-trapping of a carrier as a small polaron", "of": {"carrier": "electron"}, "method": {"name": "r²SCAN+rVV10 supercell at one k-point, searched from several distortions in PBEsol, with the carrier's self-interaction avoided by taking its energy from an orbital of the distorted, neutral cell and its forces from a run with a twentieth of it, and corrected for the cell's size", "program": "VASP 6.6.1, with our DFT code for the permittivities, and pydefect 0.10.1 for the correction", "known_error": "In 34 cases in oxides and halides, of which only three were free holes, it agreed with measurement on whether a carrier traps itself."}, "notes": ["The values leave out spin–orbit coupling.", "The remaining notes are on the crystal's structure and ground state.", "Without spin–orbit coupling, the gap in r²SCAN+rVV10 of a compound of Pb, Bi or Po can be far wider than the real one, as it is in PbTe and Bi₂Te₃.", "With spin–orbit coupling a gap in r²SCAN+rVV10 is usually too narrow, so it needn't be nearer the real one than the gap without."], "caution": "Some of these results are doubtful; see the notes after them.", "values": {"trapping_energy_eV": null}, "structure": {"cell": {"a": 4.42, "c": 24.235}, "sites": [["Pb", "3a", 0, 0, 0], ["Sn", "3a", 0, 0, 0.172], ["Te", "3a", 0, 0, 0.5937], ["Te", "3a", 0, 0, 0.7713]], "relaxed_in": "r²SCAN+rVV10", "starting_structure": "a calculated one from the Alexandria database"}, "ground_state": {"method": "r²SCAN+rVV10", "program": "our DFT code", "energy_above_hull_meV_per_atom": 58, "magnetic_order": "none"}, "notes_on_the_results": {"notes": ["The supercell has 48 atoms, and its images lie 12.2 Å apart. In that cell, at one mean-value k-point, away from Γ, VASP relaxed four starting distortions with PBEsol. In r²SCAN+rVV10, at that k-point, the undistorted cell's lowest empty orbital is 36% on Sn, 36% on Pb and 28% on Te, counting only what lies within spheres about the atoms, which would miss much of it if it is s-like. The electron's level is the energy of the lowest empty orbital of the distorted, neutral cell.", "Self-trapping energy: not settled, since from one starting structure its level reached the other band edge, which a semilocal gap puts too near, and the method can't follow it there.", "The remaining notes are on the crystal's structure and ground state.", "Another structure of this formula, one from the Materials Project in space group R-3m, lies 53 meV per atom below the crystal."]}, "run_times": {"this_property": ["Our DFT code, r²SCAN single point, 2 runs (4 atoms): 5 s (75 k-points) and 8 s (338 k-points) on 4 vCPUs (AMD EPYC).", "Our DFT code, r²SCAN single point with band energies, 4 runs (4 atoms, 196 k-points): from 7 s (bands at 26 k-points) to 13 s (bands at 99 k-points) on 4 vCPUs (AMD EPYC), summing to 36 s.", "Our DFT code, r²SCAN DFPT Γ-point phonons, permittivity and Born charges with their ground state (4 atoms, 196 k-points, 784-point k-mesh for the density and further k-points of its own for the field's response): 44 s on 16 vCPUs (AMD EPYC)."]}}